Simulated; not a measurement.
{"formula": "Zn4P6ON12", "space_group": "I-43m", "property": "point defect", "of": {"defect": "N on Zn's site"}, "method": {"name": "HSE06 supercell at one k-point, with the atoms held where r²SCAN left them after a search in PBEsol, and corrected for its size", "program": "VASP 6.6.1, with our DFT code for the band gap and the permittivities, and pydefect 0.10.1 for the correction", "known_error": "This sort of defect wasn't checked systematically, but donors' levels deeper than 0.1 eV were 0.3 eV from measured ones on average, and anion vacancies' 0.5 eV."}, "notes": ["Only the nearest neighbours are listed, so longer bonds may be left out.", "The remaining notes are on the crystal's structure and ground state.", "The gap in r²SCAN is typically 20 to 30% too narrow, by our tests."], "caution": "Some of these results are doubtful; see the notes after them.", "values": {"host_band_gap_eV": 4.64, "stable_charges": [2, 1, 0, -1, -2, -3], "transition_levels": [{"charges": "+2/+1", "above_valence_band_eV": 0.59, "below_conduction_band_eV": 4.04}, {"charges": "+1/0", "above_valence_band_eV": 1.28, "below_conduction_band_eV": 3.35}, {"charges": "0/-1", "above_valence_band_eV": 2.04, "below_conduction_band_eV": 2.6}, {"charges": "-1/-2", "above_valence_band_eV": 3.62, "below_conduction_band_eV": 1.02}, {"charges": "-2/-3", "above_valence_band_eV": 4.53, "below_conduction_band_eV": 0.11}]}, "structure": {"cell": {"a": 8.023}, "sites": [["Zn", "8c", 0.1483, 0.1483, 0.1483], ["P", "12d", 0.25, 0.5, 0], ["O", "2a", 0, 0, 0], ["N", "24g", 0.1374, 0.1374, 0.4015]], "relaxed_in": "r²SCAN", "starting_structure": "a calculated one from the Materials Project"}, "ground_state": {"method": "r²SCAN", "program": "our DFT code", "energy_above_hull_meV_per_atom": 0, "magnetic_order": "none"}, "notes_on_the_results": {"notes": ["Charges from +3 to −3 were calculated, in a supercell of 92 atoms whose images lie 11.3 Å apart. There, at one mean-value k-point, away from Γ, VASP relaxed 28 defect structures with PBEsol, and then, with r²SCAN, the best at each charge that the defect held. A relaxation stops, often at its first step in the second functional, once it is predicted to gain under 4 meV more in the first or 8 meV in the second, and that gain is counted. One that runs out of steps may have up to 50 meV left. The size correction (after Kumagai and Oba) uses a static permittivity of 8.6.", "VASP then ran HSE06 on seven of the defect's structures and on the perfect cell, with the atoms held. Those are the states that were stable in r²SCAN or might become so, and the hybrid hasn't tested any other charge. The valence-band top is the perfect cell's highest level, moved by r²SCAN's step from its k-point to the true top, and the gap of 4.6 eV is HSE06's by our DFT code.", "As the Fermi level rises through the gap, the defect's charge goes from +2 to +1, then 0, then −1, then −2, then −3. (+2/+1) lies 0.59 eV above the valence-band top and 4.04 eV below the conduction-band bottom. (+1/0) lies 1.28 eV above the valence-band top and 3.35 eV below the conduction-band bottom. (0/−1) lies 2.04 eV above the valence-band top and 2.60 eV below the conduction-band bottom. (−1/−2) lies 3.62 eV above the valence-band top and 1.02 eV below the conduction-band bottom. (−2/−3) lies 4.53 eV above the valence-band top and 0.11 eV below the conduction-band bottom.", "Counting from the valence-band top, the study from r²SCAN's energies, in the same gap, has (+2/+1) at 0.78 eV; (+1/0) at 1.24 eV; (0/−1) at 2.02 eV; (−1/−2) at 3.54 eV; (−2/−3) at 4.62 eV.", "At a charge of +2, with one unpaired electron and 52% of the atoms' spin on one N, it has 2 N at 1.31 Å, where Zn had 3 N at 2.03 Å and 1 O at 2.06 Å (of which 1 O is now 3.66 Å away and 1 N is now 2.32 Å away), and lies 1.2 Å off the site. At a charge of +1, it has 2 N at 1.33 Å, where Zn had 3 N at 2.03 Å and 1 O at 2.06 Å (of which 1 O is now 3.38 Å away and 1 N is now 2.34 Å away), and lies 1.0 Å off the site. At a charge of 0, with one unpaired electron and 72% of the atoms' spin on one N, it has 2 N at 1.48 Å, where Zn had 3 N at 2.03 Å and 1 O at 2.06 Å (of which 1 O is now 4.37 Å away and 1 N is now 2.40 Å away), and lies 1.9 Å off the site. At a charge of −1, it has 1 N at 1.25 Å, where Zn had 3 N at 2.03 Å and 1 O at 2.06 Å (of which 1 O is now 2.82 Å away and 2 N are now 3.12 Å away), and lies 1.5 Å off the site. At a charge of −2, with one unpaired electron and 82% of the atoms' spin on one N, it has 1 N at 1.36 Å, where Zn had 3 N at 2.03 Å and 1 O at 2.06 Å (of which 1 O is now 2.83 Å away and 2 N are now 3.06 Å away), and lies 1.4 Å off the site, and one O atom has moved 0.7 Å away from the defect's site.", "At a charge of +1, HSE06 leaves a force of 1.1 eV/Å, net of any in the perfect cell, on an atom, so that state might gain up to some tenths of an eV by relaxing.", "That near the conduction-band bottom, and at so high a charge, (−2/−3) may not lie in the gap at all, given the error of the correction for the cell's size.", "HSE06 often makes so wide a gap too narrow, by a few tenths of an eV or, in the widest, by over 2 eV, so levels may lie further from one edge or both than is given, and one just inside the true gap may be missed."]}, "run_times": {"this_property": ["Our DFT code, r²SCAN single point (23 atoms, 32 k-points): 6 s on 4 vCPUs (Intel Xeon 6975P-C).", "Our DFT code, HSE06 single point with band energies (23 atoms, 3×3×3 k-mesh, bands at 4 k-points): 37 s on 16 vCPUs (AMD EPYC).", "Our DFT code, r²SCAN single point with band energies (23 atoms, 5×5×5 k-mesh, bands at 4 k-points): 12 s on 4 vCPUs (Intel Xeon 6975P-C).", "Our DFT code, r²SCAN DFPT Γ-point phonons, permittivity and Born charges with their ground state (23 atoms, 32 k-points, further k-points of its own for the field's response): 49 s on 16 vCPUs (AMD EPYC).", "pydefect, finite-size charge corrections, 37 runs: 2 to 3 s each on 4 vCPUs, summing to 79 s.", "Its runs, timed or not, include those on the perfect crystal, and the semilocal search for the defect's structures."]}}